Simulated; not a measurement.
{"material": "amorphous Zr₀.₈Ta₀.₂O₂.₁ on monolayer WSe₂", "family": "amorphous insulators on monolayer channels", "design": {"channel": "WSe2", "host": "Zr", "guest": "Ta", "share": 0.2, "nitrogen": 0}, "what": "band alignment of amorphous Zr₀.₈Ta₀.₂O₂.₁ and monolayer WSe₂, as the mean of 16 stacks", "method": "A stack is periodic, with one perfect trigonal prismatic sheet of 12 formula units between the two faces of a film of the insulator. The film was melted and quenched alone by the learned potential PET-MAD, with every mass set to 25 u, and four hydrogens on each face, which extra anions balance (two H₂O in an oxide). Restraints kept it within 21 Å, the anions apart, and each hydrogen on an anion near its face. That potential, with D3's dispersion, laid the sheet on the film and set the stack's height. Then r²SCAN+rVV10 relaxed its atoms for up to about eight steps at Γ, and r²SCAN at one other k-point lined up the sheet and the film's middle by the potentials at their atoms. The insulator's edges are medians over 6 cells of the glass alone, which PET-MAD quenched and r²SCAN relaxed. They are from PBE0 with 1/ε∞ of exact exchange, in one snapshot of PET-MAD's zero-point and 300 K vibrations. The sheet is cut from the 2H crystal, as r²SCAN+rVV10 relaxes that. Its edges are the free sheet's in HSE06, each moved as spin–orbit coupling moves r²SCAN's. The code is our DFT code, but for the crystal, the spin–orbit shifts and the glass's ε∞, which are VASP's. The optical permittivity is from r²SCAN in VASP.", "check_against_measurements": {"summary": "This method failed its check, against 20 barriers for holes by photoemission on MoS₂ and WS₂ of one or more layers. A change of insulator was 1.31 eV off (root mean square), where 0.5 was allowed and predicting no change gives 1.28. The values were 1.0 eV off, and the worst, one each of TiO₂ and ZnO, 2.5 eV. Three changes of channel on silica were 0.95 eV off, against 0.57. Six conduction edges by internal photoemission were from 0.4 eV too low to 1.4 eV too high. These figures are from before hydrogen was tethered to the anions in the melt. The channel's gap, which the barrier for electrons subtracts, is unchecked, as are the density, the permittivity and the bonds.", "properties": {}}, "caveats": ["The barriers rest on the dipoles of the film's faces, which the potential and the assumed amount of hydrogen set, and the standard errors leave that out. The potential feels no long-range field, and nothing keeps a film unpolarised. So a stack's barriers are for the film's middle, between faces whose own can differ by 2 eV. An insulator that is grown on a sheet may meet it quite differently, and its screening of the sheet's gap isn't included.", "A stack has a gap if r²SCAN gives it over 0.3 eV at its one k-point. The others are averaged in, and the mean is unsound if they are the majority.", "By our own rule, a cell is partly crystallised if its cations' strongest Bragg peak is over half a perfect crystal's. Glassy ones have 0.15 to 0.4 of it, and some lie between.", "The hybrid's gaps of these glasses can miss those of real films by about 2 eV either way. Silica's is 9.9 eV against a measured 8.9 (Afanas'ev and Stesmans, 2000).", "The quick quench leaves defects in some films, such as molecules of water, or silicon with under four anions."], "percent_of_stacks_with_a_gap": 100.0, "channel_gap_ev": 1.763, "values": {"electron_barrier_ev": 0.844, "hole_barrier_ev": 2.943, "insulator_gap_ev": 5.549, "density_g_cm3": 5.717, "optical_permittivity": 4.377}, "standard_errors_of_sampling": {"electron_barrier_ev": 0.097, "hole_barrier_ev": 0.075, "insulator_gap_ev": 0.116, "density_g_cm3": 0.046, "optical_permittivity": 0.037}, "standard_deviation_between_stacks_ev": 0.209, "with_the_glass_edges_from": {"r2scan": {"electron_barrier_ev": 0.255, "hole_barrier_ev": 2.143}, "hse06": {"electron_barrier_ev": 0.619, "hole_barrier_ev": 2.846}, "dielectric_dependent_pbe0_at_rest": {"electron_barrier_ev": 0.932, "hole_barrier_ev": 3.139}}, "partly_crystallised_but_counted_with_the_rest": {"stacks": "0 of 16", "cells_of_the_glass": "0 of 6"}, "estimate_for_four_sheets": {"how": "No such stack was calculated. Four free sheets' edges are placed by the potentials at their outermost sheet's atoms, in the monolayer's line-up. They are from a 6×6 k-mesh, which can widen the gap by about 0.1 eV.", "electron_barrier_ev": 0.96, "hole_barrier_ev": 3.0, "channel_gap_ev": 1.59}, "definitions": "The barrier for holes is the channel's valence edge less the insulator's, and that for electrons is the insulator's conduction edge less the channel's. By our own rule, the glass's valence edge passes over one filled level for every 20 anions, which in oxides usually puts it 0.2 to 0.7 eV under the highest, and with nitrogen can put it further. Its conduction edge passes over up to as many empty levels that are spread over fewer than ten atoms.", "run_times": ["r²SCAN and HSE06 on the channel in our DFT code, 2 runs (3 to 12 atoms): 24 to 45 s each on 16 vCPUs (AMD EPYC, Intel Xeon).", "melt, quench and vibrations of the glass with PET-MAD, 6 runs (93 atoms): 1,764 to 1,951 s each on 4 vCPUs (AMD EPYC).", "r²SCAN relaxation of the glass in our DFT code, 6 runs (93 atoms): 109 to 373 s each on 16 vCPUs (AMD EPYC, Intel Xeon).", "levels of the glass in our DFT code, once with HSE06 and twice with dielectric-dependent PBE0, 6 runs (93 atoms): 173 to 375 s each on 16 vCPUs (AMD EPYC).", "melt and quench of the film with PET-MAD, 16 runs (136 atoms): 1,748 to 2,314 s each on 4 vCPUs (AMD EPYC).", "relaxation of the sheet on the film with PET-MAD and D3, 16 runs (172 atoms): 433 to 1,012 s each on 4 vCPUs (AMD EPYC).", "r²SCAN+rVV10 relaxation of the stack in our DFT code, 16 runs (172 atoms): 80 to 228 s each on 16 vCPUs (AMD EPYC, Intel Xeon)."]}